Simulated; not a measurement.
{"formula": "SrSn2", "space_group": "P-3m1", "property": "orbital make-up of the electronic states", "method": {"name": "r²SCAN, with Löwdin's projections of the states", "program": "our DFT code", "known_error": "In our tests on 61 crystals, our DFT code and VASP agreed within 0.05 eV on a centre and 1 point on a share nine times in ten, but another choice of orbitals often changes a share by 10 to 60% of itself, and typically moves a centre by 0.1 eV, or by 0.3 for an early metal's d and 0.7 for a metal's p."}, "notes": ["Our DFT code projects the states on free atoms' orbitals, made orthogonal by Löwdin's method, and our own script averages over energy, so counts and shares are approximate.", "A shell's centre is the mean energy of the middle 80% of its filled states, over all its element's atoms, and its marks are the means around their 10% and 90% points. Its count includes its share of the bonds, so a formally empty shell has one too.", "Energies are from the Fermi level, and states are counted down to −17 eV. A shell may have gaps between its marks, so its centre is a mean and needn't be a level. Weight in a distant band can pull a mark far out, and the centre too.", "Densities of states are of both spins, and are converged to about 5%, except beside narrow peaks and in dips. Those at the Fermi level are averaged over about 0.1 eV, so beside a steep edge they take in its tail.", "The rest of the states lies in shells that aren't named, such as most elements' outer s, or in no orbital, as between the atoms. Most metals' empty p shells aren't projected on, so their neighbours' counts and shares take in part of that weight.", "The empty d shell of Sr is projected on for the shares, and not for the counts.", "The d shell of Sr is wide enough to take in part of the neighbours' states, so its weight at the Fermi level can be too high.", "These states are calculated without spin–orbit coupling, which would split Sn 5p."], "caution": "The crystal's structure or ground state is in some doubt; see the notes after the results.", "structure": {"cell": {"a": 4.583, "c": 5.461}, "sites": [["Sr", "1a", 0, 0, 0], ["Sn", "2d", "1/3", "2/3", 0.3873]], "relaxed_in": "r²SCAN", "starting_structure": "a calculated one, made by putting other elements into a structure from the Materials Project or the Crystallography Open Database and relaxing it with the learned potential PET-OMat"}, "values": {"filled_shells": {"Sn 5s": {"electrons_per_atom": 1.5, "centre_eV": -7.96, "lower_mark_eV": -10.1, "upper_mark_eV": -4.3}, "Sn 5p": {"electrons_per_atom": 3.1, "centre_eV": -3.02, "lower_mark_eV": -7.0, "upper_mark_eV": -1.4}}, "states_at_the_fermi_level_per_eV_per_atom": 0.087, "mean_states_per_eV_per_atom_in_ranges_from_the_fermi_level": {"−1.5 to 0 eV": 0.2, "−0.3 to 0 eV": 0.042, "0 to 0.3 eV": 0.15, "0 to 1.5 eV": 0.63}, "shares_at_the_fermi_level_percent": {"Sn 5p": 46, "Sn 5s": 20, "Sr 4d": 17, "the rest": 17}, "states_at_the_fermi_level_per_eV_per_atom_of_its_element": {"Sr 4d": 0.043, "Sn 5s": 0.026, "Sn 5p": 0.06}}, "ground_state": {"method": "r²SCAN", "program": "our DFT code", "energy_above_hull_meV_per_atom": 12, "magnetic_order": "none"}, "notes_on_the_results": {"notes": ["Within 1.5 eV of the Fermi level the density of states, per eV and atom and averaged over about 0.1 eV, is highest (1.03) at +0.90 eV. Within 1.5 eV of the Fermi level it is lowest (0.040) at −0.15 eV.", "The remaining notes are on the crystal's structure and ground state.", "The crystal lies 12 meV per atom above another structure of this formula, one built by analogy with a form of CaGe₂, in space group P6_3mc."]}, "run_times": {"this_property": ["Our DFT code, r²SCAN single point with density of states, 2 runs (3 atoms, 384 k-points, 3,468-point k-mesh for the density of states): 18 to 24 s each on 4 vCPUs.", "Of these, the runs added for the analysis of the shells (methods run: r²SCAN) used 96 vCPU-seconds.", "Of these, the runs added for the analysis of the Fermi level (methods run: r²SCAN) used 72 vCPU-seconds.", "A calculation may also rest on runs that weren't added for it."]}}